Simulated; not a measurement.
{"formula": "ErCo2Si2", "space_group": "I4/mmm", "property": "surface energy and work function", "of": {"face": "(1 0 1)", "terminations": ["Er, with Co at 0.89 Å beneath it as cut", "Co, with Si at 0.43 Å beneath it as cut"]}, "method": {"name": "r²SCAN on a slab", "program": "our DFT code", "known_error": "In our r²SCAN tests, work functions were 0.2 eV too low on average and up to 0.7 (37 faces of 16 crystals), and five elements' mean surface energies within 21% of measurement; compounds' are untested."}, "notes": ["The slab has no spin, so any moment that Co would take up at the face is left out.", "The surface stress is rough: in our test on one face of a metal, it went from 0.8 to 1.9 N/m with the mesh and the thickness.", "The cut breaks 20.1 Er–Co (3.08 Å), 20.1 Er–Si (2.98 Å), 10.1 Co–Co (2.71 Å) and 10.1 Co–Si (2.25 Å) bonds per nm², for the two new faces together.", "The slab's two sides differ, so its energy and stress are their means, and any pair of numbers is in the order of the terminations.", "The slab is bare and stoichiometric. A learned potential (PET-OMat) chose its cut and starting positions, from which r²SCAN relaxed it, with its middle held. A reconstruction may have been missed, and no other thickness was tried.", "The remaining notes are on the crystal's structure and ground state.", "Er is calculated as trivalent, with its 4f electrons held in the core, so their moment and levels are left out. Its PAW file is pslibrary's, regenerated with an added f projector that was set by agreement with VASP."], "structure": {"cell": {"a": 3.828, "c": 9.656}, "sites": [["Er", "2a", 0, 0, 0], ["Co", "4d", 0, 0.5, 0.25], ["Si", "4e", 0, 0, 0.3718]], "relaxed_in": "r²SCAN", "starting_structure": "a measured one from the Crystallography Open Database", "slab": {"atoms": 20, "thickness_A": 14.2, "surface_cell": {"a": 3.83, "b": 5.53, "gamma": 110.2}}}, "values": {"mean_surface_energy_J_per_m2": 2.44, "work_function_eV": [2.73, 4.84], "mean_tensile_surface_stress_averaged_over_directions_N_per_m": 0.8, "outer_atoms_move_out_from_slab_middle_A": [{"Er": -0.16}, {"Co": -0.24}]}, "ground_state": {"method": "r²SCAN", "program": "our DFT code", "energy_above_hull_meV_per_atom": 0, "magnetic_order_without_4f_moments": "none"}, "notes_on_the_results": {"notes": ["Another cut of this face gives 2.41 J/m²."]}, "run_times": {"this_property": ["The learned potential PET-OMat, first guess at the structure, which DFT may not use (5 atoms): 9 s on 4 vCPUs (Intel Xeon).", "The learned potential PET-OMat, screening and relaxations of candidate slabs, 3 runs (at most 112 atoms): from 48 s (1 face) to 2.7 min (13 faces) on 16 vCPUs (AMD EPYC), summing to 4.3 min.", "Our DFT code, r²SCAN relaxation in a fixed cell, 3 runs (cell with vacuum, 5 steps): from 29 s (15 atoms, 100 k-points) to 3.9 min (30 atoms, 50 k-points) on 4 vCPUs, summing to 6.8 min.", "Our DFT code, r²SCAN relaxation in a fixed cell, 2 runs (cell with vacuum): 45 s (20 atoms, 100 k-points, 5 steps) and 1.7 min (40 atoms, 40 k-points, 6 steps) on 16 vCPUs (Intel Xeon).", "Our DFT code, r²SCAN single point, 7 runs: from 34 s (5 atoms, 3,150 k-points) to 3.0 min (30 atoms, 120 k-points, cell with vacuum) on 4 vCPUs (Intel Xeon), summing to 11 min.", "Our DFT code, r²SCAN single point, 3 runs: from 37 s (10 atoms, 1,710 k-points) to 97 s (20 atoms, 225 k-points, cell with vacuum) on 16 vCPUs (Intel Xeon), summing to 3.4 min.", "Together these used 4.0 vCPU-hours.", "These runs were for 5 cuts of its faces together."]}}